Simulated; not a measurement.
{"series": "The ions of PtOBrₙ, in the gas", "what_changes": "the number of Br ligands, n", "about": "These values are gathered from the members' own records, and the series may have further members that aren't given here. A pair of members is compared in the methods that have both. The methods disagree on it if two put it in opposite orders, each by more than any stated margin, and it's otherwise too close to tell if one is within that margin. Signs are counted likewise. A percentage is null where the mean size is within the margin. Agreement between methods doesn't show that they're right.", "quantities": [{"quantity": "the vertical ionisation energy, in eV", "methods_and_checks": ["Single points in PySCF, in a triple-zeta basis with diffuse functions (quadruple zeta for CCSD(T)), on ωB97X-D3(BJ) structures, with a shared spin–orbit shift and, unless the value is vertical, zero-point energy. A member may never have been made. The check that follows covers only the members that are marked as within it. On 24 measured vertical ionisation energies of transition metals' compounds (d⁰ and d¹⁰ halides and oxides, metallocenes and two carbonyls), ωB97M-V is off by a mean of 0.22 eV (2.3%), which passes the limit of 5% that was set beforehand, as do its trends."], "members": [{"member": "PtO", "ωB97M-V": 9.63, "PBE0-D3(BJ)": 9.79, "r²SCAN-D4": 10.06, "CCSD(T)": 9.93}, {"member": "PtOBr", "note": "The methods disagree on the spin of PtOBr: the quartet is lower in ωB97M-V, by up to 0.02 eV. The relaxed PtOBr is taken as the doublet in every method. In ωB97M-V, PtOBr⁺ at the neutral's structure is a mixture of spins (⟨S²⟩ is 2.34, against 2.00 for a pure triplet), and no energy is corrected for that. Its own record has more doubts.", "ωB97M-V": 10.19, "r²SCAN-D4": 10.1, "B2GP-PLYP-D3(BJ)": 10.4, "CCSD(T)": 10.28}, {"member": "PtOBr2", "note": "The methods disagree on the spin of PtOBr2: the singlet is lower in B2GP-PLYP-D3(BJ), by up to 0.18 eV. The relaxed PtOBr2 is taken as the triplet in every method. In ωB97M-V, PtOBr2⁺ at the neutral's structure is a mixture of spins (⟨S²⟩ is 1.08, against 0.75 for a pure doublet), and no energy is corrected for that. Its own record has more doubts."}]}, {"quantity": "the adiabatic ionisation energy, in eV", "methods_and_checks": ["Single points in PySCF, in a triple-zeta basis with diffuse functions (quadruple zeta for CCSD(T)), on ωB97X-D3(BJ) structures, with a shared spin–orbit shift and, unless the value is vertical, zero-point energy. A member may never have been made. Each ion has the lowest form that any start reached. Other isomers weren't searched for, and may lie lower. The check that follows covers only the members that are marked as within it. On 23 measured adiabatic ionisation energies of transition metals' compounds (small oxides, carbonyls, Cp compounds and three monofluorides), ωB97M-V is off by a mean of 0.22 eV (2.9%), which passes the limit of 5% that was set beforehand, as do its trends."], "members": [{"member": "PtO", "note": "It's within the check. ωB97M-V's adiabatic ionisation energy is 0.37 eV (4%) below the measured value that our check had for this molecule. CCSD(T) is within 0.07 eV of it.", "ωB97M-V": 9.63, "PBE0-D3(BJ)": 9.79, "r²SCAN-D4": 10.06, "B2GP-PLYP-D3(BJ)": 10.12, "CCSD(T)": 9.93}, {"member": "PtOBr", "note": "The methods disagree on the spin of PtOBr: the quartet is lower in ωB97M-V, by up to 0.02 eV. The relaxed PtOBr is taken as the doublet in every method. In ωB97M-V, PtOBr is a mixture of spins (⟨S²⟩ is 0.93, against 0.75 for a pure doublet), and no energy is corrected for that.", "ωB97M-V": 10.21, "PBE0-D3(BJ)": 10.1, "r²SCAN-D4": 10.08, "B2GP-PLYP-D3(BJ)": 10.07, "CCSD(T)": 10.23}, {"member": "PtOBr2", "note": "The methods disagree on the spin of PtOBr2: the singlet is lower in B2GP-PLYP-D3(BJ), by up to 0.18 eV. The relaxed PtOBr2 is taken as the triplet in every method.", "ωB97M-V": 9.61, "PBE0-D3(BJ)": 9.36, "r²SCAN-D4": 9.15, "B2GP-PLYP-D3(BJ)": 9.3, "CCSD(T)": 9.31}], "agreement": {"margin": 0.05, "all methods": {"on_each_member's_sign": {"agree": 3, "disagree": 0}, "on_each_pair's_order": {"agree": 1, "disagree": 0, "too_close_to_tell": 2}}, "PBE0-D3(BJ) against ωB97M-V": {"on_each_member's_sign": {"agree": 3, "disagree": 0}, "on_each_pair's_order": {"agree": 2, "disagree": 0, "too_close_to_tell": 1}, "mean_difference": -0.0667, "mean_absolute_difference_as_percent_of_the_mean_size": 1.8, "mean_absolute_difference_in_changes_between_members_as_percent_of_their_mean_size": 68.3}, "r²SCAN-D4 against ωB97M-V": {"on_each_member's_sign": {"agree": 3, "disagree": 0}, "on_each_pair's_order": {"agree": 1, "disagree": 0, "too_close_to_tell": 2}, "mean_difference": -0.0533, "mean_absolute_difference_as_percent_of_the_mean_size": 3.5, "mean_absolute_difference_in_changes_between_members_as_percent_of_their_mean_size": 148.3}, "B2GP-PLYP-D3(BJ) against ωB97M-V": {"on_each_member's_sign": {"agree": 3, "disagree": 0}, "on_each_pair's_order": {"agree": 1, "disagree": 0, "too_close_to_tell": 2}, "mean_difference": 0.0133, "mean_absolute_difference_as_percent_of_the_mean_size": 3.2, "mean_absolute_difference_in_changes_between_members_as_percent_of_their_mean_size": 133.3}, "CCSD(T) against ωB97M-V": {"on_each_member's_sign": {"agree": 3, "disagree": 0}, "on_each_pair's_order": {"agree": 2, "disagree": 0, "too_close_to_tell": 1}, "mean_difference": 0.00667, "mean_absolute_difference_as_percent_of_the_mean_size": 2.1, "mean_absolute_difference_in_changes_between_members_as_percent_of_their_mean_size": 100.0}}}, {"quantity": "the adiabatic electron affinity, in eV", "methods_and_checks": ["Single points in PySCF, in a triple-zeta basis with diffuse functions (quadruple zeta for CCSD(T)), on ωB97X-D3(BJ) structures, with a shared spin–orbit shift and, unless the value is vertical, zero-point energy. A member may never have been made. Each ion has the lowest form that any start reached. Other isomers weren't searched for, and may lie lower. The check that follows covers only the members that are marked as within it. On 36 measured adiabatic electron affinities of transition metals' compounds (mostly oxides and carbonyls, with only two halides), ωB97M-V is off by a mean of 0.20 eV (9.8%), which passes the limit of 12% that was set beforehand, as do its trends."], "members": [{"member": "PtO", "note": "The spin–orbit shift, which is only rough for a transition metal's ions, is 0.24 eV for this value.", "ωB97M-V": 2.1, "PBE0-D3(BJ)": 2.08, "r²SCAN-D4": 2.08, "B2GP-PLYP-D3(BJ)": 2.04, "CCSD(T)": 2.2}, {"member": "PtOBr", "note": "The methods disagree on the spin of PtOBr: the quartet is lower in ωB97M-V, by up to 0.02 eV. The relaxed PtOBr is taken as the doublet in every method. In ωB97M-V, PtOBr is a mixture of spins (⟨S²⟩ is 0.93, against 0.75 for a pure doublet), and no energy is corrected for that.", "ωB97M-V": 3.58, "PBE0-D3(BJ)": 3.47, "r²SCAN-D4": 3.38, "B2GP-PLYP-D3(BJ)": 3.73, "CCSD(T)": 3.54}, {"member": "PtOBr2", "note": "The methods disagree on the spin of PtOBr2: the singlet is lower in B2GP-PLYP-D3(BJ), by up to 0.18 eV. The relaxed PtOBr2 is taken as the triplet in every method.", "ωB97M-V": 3.9, "PBE0-D3(BJ)": 3.63, "r²SCAN-D4": 3.41, "B2GP-PLYP-D3(BJ)": 3.53, "CCSD(T)": 3.83}], "agreement": {"margin": 0.05, "all methods": {"on_each_member's_sign": {"agree": 3, "disagree": 0}, "on_each_pair's_order": {"agree": 2, "disagree": 1}}, "PBE0-D3(BJ) against ωB97M-V": {"on_each_member's_sign": {"agree": 3, "disagree": 0}, "on_each_pair's_order": {"agree": 3, "disagree": 0}, "mean_difference": -0.133, "mean_absolute_difference_as_percent_of_the_mean_size": 4.2, "mean_absolute_difference_in_changes_between_members_as_percent_of_their_mean_size": 13.9}, "r²SCAN-D4 against ωB97M-V": {"on_each_member's_sign": {"agree": 3, "disagree": 0}, "on_each_pair's_order": {"agree": 2, "disagree": 0, "too_close_to_tell": 1}, "mean_difference": -0.237, "mean_absolute_difference_as_percent_of_the_mean_size": 7.4, "mean_absolute_difference_in_changes_between_members_as_percent_of_their_mean_size": 26.1}, "B2GP-PLYP-D3(BJ) against ωB97M-V": {"on_each_member's_sign": {"agree": 3, "disagree": 0}, "on_each_pair's_order": {"agree": 2, "disagree": 1}, "mean_difference": -0.0933, "mean_absolute_difference_as_percent_of_the_mean_size": 6.1, "mean_absolute_difference_in_changes_between_members_as_percent_of_their_mean_size": 28.9}, "CCSD(T) against ωB97M-V": {"on_each_member's_sign": {"agree": 3, "disagree": 0}, "on_each_pair's_order": {"agree": 3, "disagree": 0}, "mean_difference": -0.00333, "mean_absolute_difference_as_percent_of_the_mean_size": 2.2, "mean_absolute_difference_in_changes_between_members_as_percent_of_their_mean_size": 9.4}}}, {"quantity": "the peak of the total cross section for ionisation by electrons, in Å²", "methods_and_checks": ["The binary-encounter-Bethe (BEB) model, on PySCF's Hartree–Fock orbitals with its threshold moved to DFT's ionisation energy, or on G₀W₀'s levels from ωB97X-D3(BJ). Both have core potentials beyond Ne. On 1 measured peak cross section of a transition metal's compound, BEB on Hartree–Fock's levels is off by 0.30 Å² (2.0%), but that is too few to judge."], "members": [{"member": "PtO", "BEB on Hartree–Fock's levels": 7.17, "BEB on G₀W₀'s levels": 8.34}, {"member": "PtOBr", "note": "The methods disagree on the spin of PtOBr: the quartet is lower in ωB97M-V, by up to 0.02 eV. The relaxed PtOBr is taken as the doublet in every method. In ωB97M-V, PtOBr is a mixture of spins (⟨S²⟩ is 0.93, against 0.75 for a pure doublet), and no energy is corrected for that.", "BEB on Hartree–Fock's levels": 10.0, "BEB on G₀W₀'s levels": 11.4}, {"member": "PtOBr2", "note": "The methods disagree on the spin of PtOBr2: the singlet is lower in B2GP-PLYP-D3(BJ), by up to 0.18 eV. The relaxed PtOBr2 is taken as the triplet in every method.", "BEB on Hartree–Fock's levels": 13.3, "BEB on G₀W₀'s levels": 15.4}], "agreement": {"BEB on G₀W₀'s levels against BEB on Hartree–Fock's levels": {"on_each_member's_sign": {"agree": 3, "disagree": 0}, "on_each_pair's_order": {"agree": 3, "disagree": 0}, "mean_difference": 1.56, "mean_absolute_difference_as_percent_of_the_mean_size": 15.3, "mean_absolute_difference_in_changes_between_members_as_percent_of_their_mean_size": 15.2}}}, {"quantity": "the mean static electronic polarisability, in Å³", "methods_and_checks": ["ωB97M-V without its VV10 term, in PySCF, with all electrons in x2c-TZVPPall and diffuse functions. The polarisability is the electronic part alone, from the dipole in small static fields. The check that follows covers only the members that are marked as within it. On 16 measured polarisabilities (of hydrides, halides, three metallocenes and OsO4), ωB97M-V is off by a mean of 0.31 Å³ (3.6%), which passes the limit of 6% that was set beforehand, as do its trends."], "members": [{"member": "PtO", "ωB97M-V": 6.37}, {"member": "PtOBr", "note": "The methods disagree on the spin of PtOBr: the quartet is lower in ωB97M-V, by up to 0.02 eV. The relaxed PtOBr is taken as the doublet in every method. In ωB97M-V, PtOBr is a mixture of spins (⟨S²⟩ is 0.93, against 0.75 for a pure doublet), and no energy is corrected for that.", "ωB97M-V": 9.56}, {"member": "PtOBr2", "note": "The methods disagree on the spin of PtOBr2: the singlet is lower in B2GP-PLYP-D3(BJ), by up to 0.18 eV. The relaxed PtOBr2 is taken as the triplet in every method.", "ωB97M-V": 13.7}]}]}